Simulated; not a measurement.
{"formula": "C18H15N3O4", "space_group": "P-1", "property": "refractive index and optical absorption", "method": {"name": "r²SCAN+rVV10 by independent particles, moved to HSE06's gap, without excitons, local fields, phonons or spin–orbit coupling", "program": "dft", "known_error": "In our tests on three crystals of molecules or rare-gas atoms the refractive index was 6 to 9% too high, partly because their relaxed cells are denser than the measured ones."}, "notes": ["Local fields, which are strong in a molecule or a molecular ion, would lower the index most along its bonds, and can halve the birefringence, though they hardly changed a carbonate's.", "The onsets rest on HSE06's gap, which is too narrow in such crystals, and leave out excitons, which lower a real edge and so take back much of that error, or reverse it. In our two tests, that gap lay 0.3 and 0.4 eV above the measured edge of absorption.", "Coordinates of k are in the reciprocal axes of the conventional cell.", "The remaining notes are on the crystal's structure and ground state.", "In a crystal of molecules, the gap in r²SCAN+rVV10 was typically 35 to 45% narrower than by G₀W₀ in our tests."], "structure": {"cell": {"a": 8.423, "b": 9.639, "c": 9.944, "alpha": 80.15, "beta": 68.23, "gamma": 81.57}, "sites": [["C", "2i", -0.0038, 0.2895, 0.3506], ["C", "2i", 0.1209, 0.6079, 0.7062], ["C", "2i", 0.1322, 0.614, 0.841], ["C", "2i", 0.1558, 0.0679, 0.3324], ["C", "2i", 0.1779, 0.6343, 0.2392], ["C", "2i", 0.1746, 0.092, 0.8437], ["C", "2i", 0.2196, 0.5045, 0.6199], ["C", "2i", 0.2382, 0.5114, 0.8925], ["C", "2i", 0.25, 0.5093, 0.0384], ["C", "2i", 0.23, 0.047, 0.961], ["C", "2i", 0.2367, 0.0203, 0.7222], ["C", "2i", 0.3303, 0.4068, 0.6697], ["C", "2i", 0.3363, 0.4071, 0.8079], ["C", "2i", 0.345, 0.9272, 0.9576], ["C", "2i", 0.3547, 0.901, 0.717], ["C", "2i", 0.4059, 0.8538, 0.8371], ["C", "2i", 0.4411, 0.2743, 0.4523], ["C", "2i", 0.422, 0.8269, 0.5885], ["H", "2i", 0.0583, 0.6965, 0.9058], ["H", "2i", 0.0828, 0.184, 0.8478], ["H", "2i", 0.1156, 0.0561, 0.4503], ["H", "2i", 0.106, 0.7335, 0.272], ["H", "2i", 0.1204, 0.5468, 0.3192], ["H", "2i", 0.1458, 0.9706, 0.2959], ["H", "2i", 0.2087, 0.5034, 0.5151], ["H", "2i", 0.1821, 0.1049, 0.0544], ["H", "2i", 0.1961, 0.0568, 0.6298], ["H", "2i", 0.2874, 0.0966, 0.2839], ["H", "2i", 0.3112, 0.635, 0.2281], ["H", "2i", 0.3454, 0.3187, 0.4053], ["H", "2i", 0.4157, 0.3268, 0.8499], ["H", "2i", 0.3875, 0.8906, 0.0492], ["H", "2i", 0.5076, 0.2412, 0.1627], ["O", "2i", 0.0426, 0.3093, 0.4475], ["O", "2i", 0.0438, 0.1745, 0.283], ["O", "2i", 0.1668, 0.624, 0.1003], ["O", "2i", 0.3259, 0.4147, 0.0948], ["N", "2i", 0.3491, 0.85, 0.4836], ["N", "2i", 0.4393, 0.3067, 0.5803], ["N", "2i", 0.4313, 0.7701, 0.3826]], "relaxed_in": "r²SCAN+rVV10", "starting_structure": "a measured one from the Crystallography Open Database"}, "values": {"refractive_index_at_long_wavelengths": 1.83, "electronic_permittivity": 3.34, "refractive_index_at_589_nm": 1.89, "refractive_index_at_589_nm_by_polarisation": {"at 46° from a": 1.52, "at 38° from c": 1.98, "at 45° from b": 2.13}, "birefringence_at_long_wavelengths": 0.517, "birefringence_at_589_nm": 0.606, "abbe_number": 15, "onset_of_direct_absorption_at_1_per_μm_eV": 3.43, "onset_above_band_gap_eV": 0.01, "onset_of_direct_absorption_at_10_per_μm_eV": 3.61, "direct_absorption_at_589_nm_per_μm": 0, "efficiency_of_an_ideal_solar_cell_0.5_μm_thick_by_direct_absorption_percent": 1.5}, "ground_state": {"method": "r²SCAN+rVV10", "program": "dft", "energy_above_hull_meV_per_atom": 252, "magnetic_order": "none"}, "notes_on_the_results": {"notes": ["Every transition is moved up by 0.69 eV, which makes the least direct gap 3.43 eV, as in HSE06. That is also its band gap, to within 0.02 eV.", "The transition across r²SCAN+rVV10's least direct gap, at the zone-boundary point k = (0, 0.5, 0.5), is weak: its Kane energy 2|p|²/m is 0.17 eV, as a mean over polarisations. The first transition at that point whose mean Kane energy is 1 eV or more lies 1.45 eV higher.", "Some polarisation reaches 1 per μm at 3.43 eV, and at 3.65 eV all of them do, a spread of 0.22 eV. The first polarisation lies at 57° from a and the last at 30° from a, 88° apart.", "Up to 10 eV, the mean ε₂, smoothed by 0.1 eV, has peaks of 1.2 at 4.0 eV, 5.2 at 4.9 eV, 4.1 at 5.5 eV and 1.0 at 9.2 eV.", "The remaining notes are on the crystal's structure and ground state.", "Its volume ends 7% smaller than in the measured structure from which it began. The calculation leaves out thermal and zero-point expansion."]}, "run_times": {"this_property": ["HSE06 single point with band energies (80 atoms, 12 k-points, bands at 6 k-points): 54 s on 32 vCPUs (Intel Xeon).", "r²SCAN+rVV10 single point with independent-particle optics (80 atoms, 36 k-points, 310 bands, k·p interpolation between the k-points): 1.8 min on 16 vCPUs (Intel Xeon).", "r²SCAN+rVV10 single point with independent-particle optics (80 atoms, 36 k-points, 1 k-point for the optics, 109 empty bands): 85 s on 16 vCPUs (Intel Xeon).", "Together these used 81 vCPU-minutes."]}}